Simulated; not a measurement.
{"formula": "FeTa3S6", "space_group": "P6_322", "property": "electric field gradients and quadrupole couplings", "method": {"name": "r²SCAN", "program": "dft", "known_error": "In our tests on 74 crystals, none a known magnet or with a U, 83 quadrupole couplings lay typically 10% from the measured ones, but small ones can be far off, and in four salts with nearly degenerate d orbitals Fe's Mössbauer splittings were mostly 1.6 to 3 times too large."}, "notes": ["The gradients are for atoms at rest. Vzz is the tensor's principal value of largest size. A coupling is the size of eQVzz/h, for the isotope's tabulated quadrupole moment Q (Stone, IAEA, INDC(NDS)-0833, 2021). A site's number counts its element's sites in the structure's order.", "Spin–orbit coupling is left out, which can move the gradients at and beside Ta. In our tests it moved some heavy elements' by next to nothing, and Bi's in Bi₂Se₃ by over half.", "The remaining notes are on the crystal's structure and ground state.", "Without a U, r²SCAN can turn an insulating sulfide or selenide with moments into a metal, as r²SCAN did GaV₄S₈ in our tests, though most such metals had no gap in HSE06 either.", "r²SCAN can give a metal moments that are too large, or that the real one lacks, and can choose the wrong order."], "caution": "Some of these results are doubtful; see the notes after them.", "structure": {"cell": {"a": 5.775, "c": 12.308}, "sites": [["Fe", "2c", "1/3", "2/3", 0.25], ["Ta", "2a", 0, 0, 0], ["Ta", "4f", "1/3", "2/3", 0.5018], ["S", "12i", 0, 0.3323, 0.3734]], "relaxed_in": "r²SCAN", "starting_structure": "a calculated one from the Materials Project"}, "values": {"sites": {"Fe": {"Vzz_1e21_V_per_m2": 13.3, "asymmetry": 0.2}, "Ta1": {"Vzz_1e21_V_per_m2": -7.9, "asymmetry": 0.01, "isotope": "181Ta", "quadrupole_coupling_size_MHz": 605, "highest_NQR_line_MHz": 130}, "Ta2": {"Vzz_1e21_V_per_m2": -7.77, "asymmetry": 0.05, "isotope": "181Ta", "quadrupole_coupling_size_MHz": 596, "highest_NQR_line_MHz": 128}, "S": {"Vzz_1e21_V_per_m2": 3.14, "asymmetry": 0.49, "Vzz_axis": "at 23° to its shortest bond (to Fe)", "isotope": "33S", "quadrupole_coupling_size_MHz": 5.27, "highest_NQR_line_MHz": 2.74}}}, "ground_state": {"method": "r²SCAN", "program": "dft", "energy_above_hull_meV_per_atom": 0, "magnetic_order": "ferromagnetic", "kind_of_order_is_decided_in_this_method": false}, "notes_on_the_results": {"notes": ["By Löwdin's projections, S's p orbital along the axis of Vzz holds 1.49 electrons, and the two across it 1.54 each on average. These counts move charge from anions to cations, so they compare only between sites with like neighbours, and to about 0.03 electron. In our tests an imbalance of under 0.2 electron followed the gradient poorly.", "At Fe, Ta1 and Ta2, a coarser mesh of k-points may change the gradient by up to a quarter, or by 0.04 × 10²¹ V/m² where it is small.", "The gradients are those of the magnetic state, whose order, uneven filling of the orbitals or slight distortion can give a site a gradient or an asymmetry that the structure's symmetry forbids. Where it makes a site's atoms differ, the largest is given. Vzz runs from +2.84 to +3.14 at S. An NQR line leaves out the hyperfine field of that order, which would split it.", "The remaining notes are on the crystal's structure and ground state.", "The magnetic order is undecided, since the lowest states are too close to rank with confidence.", "A distortion to a lower symmetry shifts atoms by up to 0.01 Å, which is averaged out in the structure that is given."]}, "run_times": {"this_property": ["r²SCAN single point with electric field gradients, 2 runs (20 atoms, spin-polarised): 84 s (240 k-points) and 2.4 min (576 k-points) on 16 vCPUs (AMD EPYC).", "r²SCAN single point (20 atoms, 288 k-points, spin-polarised): 99 s on 16 vCPUs (AMD EPYC).", "Together these used 87 vCPU-minutes."]}}